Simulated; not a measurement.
{"formula": "YPtZn4", "space_group": "Cmcm", "property": "Bader charges", "method": {"name": "r²SCAN, with Bader's analysis of the density", "program": "our DFT code", "known_error": "In our tests on over 100 crystals, our DFT code's and VASP's mean charges of an element differed by 0.01 e in the median, and by about 0.3 e at most, in perchlorates, where our DFT code's match a calculation with all the electrons."}, "notes": ["Sites are numbered by element in the order of the structure's list, and are given only where an element's atoms differ by 0.05 e or more.", "A Bader charge is not an oxidation state: in a salt it's usually smaller, and in an alloy it also counts how the atoms share the space.", "Our own script averages the atoms' charges, and gives any maximum of the density on a bond between two like atoms of a non-metal or metalloid to those atoms.", "Electrons between the atoms, as in an electride, count as an atom's unless the density has a maximum there.", "The values leave out spin–orbit coupling."], "structure": {"cell": {"a": 4.033, "b": 15.59, "c": 6.664}, "sites": [["Y", "4c", 0, 0.377, 0.25], ["Pt", "4c", 0, 0.7353, 0.25], ["Zn", "4a", 0, 0, 0], ["Zn", "4c", 0, 0.57, 0.25], ["Zn", "8f", 0, 0.1697, 0.0601]], "relaxed_in": "r²SCAN", "starting_structure": "a calculated one from the Alexandria database"}, "values": {"mean_charges_e": {"Y": 1.7, "Pt": -1.36, "Zn": -0.09}, "charges_of_unlike_sites_e": {"Zn1": -0.38, "Zn2": -0.12, "Zn3": 0.08}, "mean_basin_volumes_Å3": {"Y": 15.7, "Pt": 23.1, "Zn": 16.5}}, "ground_state": {"method": "r²SCAN", "program": "our DFT code", "energy_above_hull_meV_per_atom": 101, "magnetic_order": "none"}, "run_times": {"this_property": ["Our DFT code, r²SCAN single point with Bader charges (12 atoms, 480 k-points): 22 s on 16 vCPUs (Intel Xeon)."]}}